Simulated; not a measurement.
{"formula": "Ni2NbAl", "space_group": "P6_3/mmc", "property": "relaxed structure and formation energy", "method": {"name": "r²SCAN", "program": "dft", "known_error": "On alloys and other crystals with few anions or none in our tests, it missed measured formation enthalpies by 0.05 eV per atom and volumes by 1.5% on average. Its competing phases and elements may have used any of our builds. Put on one zero, their energies agreed within 0.13 meV per atom in nine of ten, but about one magnetic run in fifty ended in another state."}, "notes": ["A learned potential took the relaxation's first steps, and DFT finished it. No distortion of lower symmetry was looked for, except any that an order of spins or orbitals brings, so the crystal may be unstable against one.", "The hull is built from a list of measured and predicted phases of these elements, in the same method. Most of those were relaxed by a learned potential and then loosely by DFT, which in a few left the potential's cell as it was.", "In our tests the cohesive energies of 22 transition metals missed by 0.4 eV per atom on average, and a compound carries its elements' errors in proportion.", "The states at the Fermi level are averaged over about 0.1 eV."], "caution": "Some of these results are doubtful; see the notes after them.", "values": {"formation_energy_eV_per_atom": -0.47, "energy_above_hull_meV_per_atom": 0, "cohesive_energy_eV_per_atom": 5.3, "band_gap_eV": 0.0, "states_at_fermi_level_per_eV_per_atom": 0.51, "unenhanced_sommerfeld_coefficient_mJ_per_K2_per_mol_of_atoms": 1.21, "density_g_per_cm3": 7.35, "volume_Å3_per_atom": 13.41, "magnetic_order": "ferromagnetic", "kind_of_order_is_decided_in_this_method": false, "net_moment_μB_per_formula_unit": 0.15, "dimensions_of_bonding": 3, "is_polar": false, "nearest_neighbours_Å": {"Ni–Al": 2.41, "Ni–Nb": 2.57}, "neighbours": {"Ni": "3 Al at 2.41 Å, 4 Ni (1 at 2.52 and 3 at 2.66 Å) and 4 Nb (1 at 2.57 and 3 at 2.64 Å)", "Nb": "8 Ni (2 at 2.57 and 6 at 2.64 Å) and 6 Al at 3.01 Å", "Al": "6 Ni at 2.41 Å and 6 Nb at 3.01 Å"}, "shortest_distances_of_other_pairs_Å": {"Al–Al": 3.84}, "lowest_mixture_of_other_formulas": [{"formula": "NbNiAl", "space_group": "Imma", "share_of_atoms": 0.5, "formation_energy_eV_per_atom": -0.497, "structure_is_from": "Alexandria"}, {"formula": "NbNi3", "space_group": "Pmmn", "share_of_atoms": 0.333, "formation_energy_eV_per_atom": -0.281, "structure_is_from": "the Materials Project"}, {"formula": "NiAl", "space_group": "Pm-3m", "share_of_atoms": 0.167, "formation_energy_eV_per_atom": -0.676, "structure_is_from": "the Materials Project"}], "energy_above_that_mixture_meV_per_atom": -15}, "measured": ["Measured on NbNi2Al (Heusler, Fm-3m): Sommerfeld coefficient 2.737 mJ/(K²·mol of atoms).", "Measured on NbAlNi2 (Fm-3m): band gap 0 eV (a metal, no gap).", "Measured on NbNi2Al (Heusler, Fm-3m): band gap 0 eV (a metal, no gap)."], "structure": {"cell": {"a": 4.018, "c": 7.67}, "sites": [["Ni", "4f", "1/3", "2/3", 0.5855], ["Nb", "2c", "1/3", "2/3", 0.25], ["Al", "2a", 0, 0, 0]], "relaxed_in": "r²SCAN", "before_relaxation": {"source": "a calculated one from the Alexandria database", "space_group": "P6_3/mmc", "cell": {"a": 4.056, "c": 7.73}, "sites": [["Ni", "4f", "1/3", "2/3", 0.5858], ["Nb", "2c", "1/3", "2/3", 0.25], ["Al", "2a", 0, 0, 0]]}}, "notes_on_the_results": {"notes": ["Its moments are too faint for the states to be ranked, so the kind of order isn't decided.", "The formation energy is relative to ferromagnetic fcc Ni, bcc Nb and fcc Al.", "Another structure of this formula, one from the Materials Project in space group Fm-3m, lies 19 meV per atom above the crystal.", "The relaxed crystal is itself among the listed phases, one from Alexandria.", "DFT often gives a metal weak moments that the real one lacks, so this one's may not be real."]}, "run_times": {"relaxation_and_ground_state": ["The learned potential PET-OMat, first guess at the structure, which DFT may not use (8 atoms): 9 s on 4 vCPUs (Intel Xeon).", "r²SCAN single point, 9 runs (8 atoms): from 6 s (405 k-points, light settings) to 46 s (1,008 k-points, spin-polarised) on 4 vCPUs (Intel Xeon), summing to 2.6 min.", "r²SCAN single point, 2 runs (16 atoms, 250 k-points, spin-polarised, light settings): 12 to 75 s each on 16 vCPUs (Intel Xeon).", "r²SCAN relaxation (8 atoms, 405 k-points, spin-polarised, 5 steps): 15 s on 16 vCPUs (Intel Xeon).", "r²SCAN single point with band energies (8 atoms, 1,008 k-points, bands at 168 k-points, spin-polarised): 17 s on 16 vCPUs (Intel Xeon).", "Together these used 43 vCPU-minutes."]}}